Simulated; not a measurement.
{"property": "core-level binding energies and their shifts (XPS)", "surface": "bare α-Al₂O₃(0001)", "species": "CF3COOH (trifluoroacetic acid), after a reaction on the surface. It is split into C2F3O2 (bonded to the surface's Al) and H (bonded to the surface's O). Within the adsorbate 1 O–H bond opened. Within the slab 2 Al–O bonds formed.", "structure_from": "r²SCAN+rVV10 in our DFT code relaxed it, after a search with a learned potential. That search was for the whole adsorbate and met this product on the way, so other products may lie lower, and the barrier to it wasn't calculated. In that functional it lies at -2.65 eV from the clean slab and the free adsorbate.", "series": ["Core levels of the products of the adsorption of the carboxylic acids, RCOOH, on bare α-Al₂O₃(0001), changing the group R", "Core levels of the products of the adsorption of CF3COOH on bare oxides, changing the oxide", "Core levels of the products of the adsorption of CF3COOH on α-Al₂O₃(0001), changing how the surface is ended"], "slab": "The slab was cut from the bulk crystal, with 4 Al–O₃–Al layers, of which the lowest is held. Its back is bare and relaxed. Here its cell has 56 Al, 86 O, 2 C, 3 F and H in all, on 1.37 nm², which makes 0.73 of the added species per nm².", "definition": "A binding energy is the energy that takes one electron out of that atom's core shell, with the other electrons relaxed and the nuclei held, as in the main line of an X-ray photoelectron spectrum (XPS). It counts from the clean face's vacuum level, with the substrate's own lines held where they are on the clean face, as spectra are aligned in practice. A measured spectrum counts from the sample's Fermi level, and so lies several eV lower, so it's the distances between the lines here, the substrate's included, that compare with one. A shift is this line less the other, so that a positive one is a higher binding energy. Its initial-state part is the change in the depth of the shell's Kohn–Sham level without a hole, and its final-state part is the rest, which is negative where the hole is better screened. Satellites, multiplets and vibrations are left out.", "method": "Plane-wave PAW DFT in VASP 6.6.1, in r²SCAN, HSE06 and PBEsol, all on that one structure, with a cutoff of 450 eV, real-space projectors, Gaussian smearing of 0.05 eV, the Γ point, and the Coulomb kernel cut off across the vacuum. The PAW files are Al_GW, O, C, F and H. Each energy is the difference of two self-consistent total energies, with and without the hole (ΔSCF). The hole is spherical and has no spin, and the rest of the core is frozen. The runs have no spin. The electron leaves the slab. Our own classical correction turns the thin slab, with a hole in every cell, into a thick solid with one hole. It treats the hole as a charge in a layered dielectric (after Komsa and Pasquarello, Phys. Rev. Lett. 110, 095505, 2013), whose permittivity is the slab's own answer to a field in r²SCAN. With a hole the bands' fillings are held, with few or no empty bands, so VASP's warnings of too few bands and of their order are expected. The energy is minimised until a step gains under 3 meV, or for at most 16 steps (twice, if those still gain over 30), in PBEsol from the ground state's orbitals, and then in each other functional from the last one's. That aims at the state which grows out of the ground state, though where the hole pulls an empty level down, electrons can drift into it. Charges are Bader's, from critic2, and count the hole's own. They're only a rough guide to a shift, since a hole makes its atom's basin swell, and the border between two atoms of one element moves easily. So a species' gain of Bader electrons overstates what the hole draws from the slab, most of all where its atom is bonded to the surface. A bond here is a distance within about 0.4 Å of the sum of two covalent radii.", "scale": "The calculation gives only differences, so each functional is made to match one measured line of each element, which no shift depends on: F 1s at 694.31 eV in HF gas (as given by Beach, 1985); O 1s at 539.9 eV in H2O gas (as given by Ozaki et al., 2016); C 1s at 290.84 eV in CH4 gas (as given by Wang and Chong, 2025); Al 2p3/2 at 72.7 eV from the Fermi level in aluminium (as given by Preobrajenski et al., 2021), with HSE06 made to match r²SCAN on AlCl3 gas instead. ", "known_errors": "Our lab check was on OH, water and small molecules on oxides, half of them on TiO₂. r²SCAN missed 14 measured shifts between two lines of one element in one sample by 0.30 eV on average, or 11% of their mean size (HSE06 by 0.31 eV and PBEsol by 0.29 eV), and by 1.1 at most, and had the right sign in 14 of the 14 of 0.2 eV or more. It missed 4 distances between lines of unlike elements by 0.34 eV on average, or 0.16% (HSE06 by 0.26 eV and PBEsol by 0.53 eV), and by 0.5 at most. That met our own marks. It had no case like this one, with such a species on this sort of substrate, so these values' errors may be larger. The scale of Al is set in a metallic crystal, and carries over to other materials less well. On such scales r²SCAN's binding energies of gases were off from measurements by -0.1 to +0.1 eV for Sn, -1.2 to -0.3 eV for Ti, -1.1 to -0.3 eV for Cr, +0.3 to +0.4 eV for Fe and +0.2 to +0.9 eV for Co (at most 0.3%), and no other element was tested. A distance between such a line and another element's has that error too, and shifts between like compounds should be surer. On the molecules by which we chose the PAW files, r²SCAN's shifts differed on average from those of all-electron PySCF, whose whole core relaxes, by 0.03 eV for F (3%; 8 molecules; 0.01 eV in the final-state part alone), 0.03 eV for O (2%; 8 molecules; 0.05 eV in the final-state part alone), 0.05 eV for C (1%; 10 molecules; 0.03 eV in the final-state part alone) and 0.15 eV for Al (6%; 6 molecules; 0.09 eV in the final-state part alone). In tests on a few insulators and semiconductors, a line moved by 0.03 eV on average and 0.16 at most with the holes twice as far apart, at the same coverage (21 holes, in PBEsol); by 0.03 eV on average and 0.10 at most with a thicker slab (9 holes, in PBEsol); by 0.01 eV on average and 0.08 at most with a finer k-mesh (15 holes, in PBEsol); by 0.03 eV on average and 0.13 at most with a cutoff of 600 eV and exact projectors (9 holes, in r²SCAN). Between our thin slabs of one compound, the distance of the substrate's own lines from each other varies by up to about 0.4 eV (0.7 in SrTiO₃). No shift of a surface species from a free molecule was checked against measurements, and such a one also has the error of the face's vacuum level. The lines are for this coverage, and include the field of the species in the other cells. In three PBEsol tests outside metals, a quarter of the coverage moved a line by 0.14 to 0.37 eV, or 14 to 27% of the species' change to the vacuum level. A line also depends on its structure: bonds 0.02 Å shorter moved one molecule's Hf 4f by 0.22 eV.", "not_calculated": "The lines of 1 further sort of atom in or beside the species.", "substrate": {"about": "Its own lines are of a hole on one atom near the clean slab's middle, which is only 3 Å under its outermost atoms, moved by their initial-state shifts to the mean of that element's atoms there.", "binding_energy_eV": {"Al 2p3/2": {"r²SCAN": 78.69, "HSE06": 78.57, "PBEsol": 78.47}, "O 1s": {"r²SCAN": 535.34, "HSE06": 535.24, "PBEsol": 535.46}}, "electronic_permittivity_in_the_slab's_middle_in_r²SCAN": 3.2, "change_of_the_vacuum_level_from_the_clean_face's_in_r²SCAN_eV": 0.36}, "lines": [{"line": "F 1s", "atom": "F1", "which_is": "F in C2F3O2, bonded to C, and to Al of the surface", "atoms_like_it_with_itself": 1, "bond_lengths_ang": {"C": [1.46], "surface Al": [2.0]}, "height_over_the_clean_face's_outermost_heavy_atom_ang": 2.2, "binding_energy_eV": {"r²SCAN": 693.67, "HSE06": 693.67, "PBEsol": 693.59}, "shifts": [{"from": "free CF3COOH's F bonded to C", "eV": {"r²SCAN": -0.9, "HSE06": -0.95, "PBEsol": -0.95}, "initial-state_part_in_r²SCAN_eV": 0.66, "final-state_part_in_r²SCAN_eV": -1.56}], "in_r²SCAN": {"bader_charge_without_and_with_the_hole_e": [-0.69, 0.02], "species'_gain_of_bader_electrons_with_the_hole": 0.11, "correction_for_the_hole's_images_already_included_eV": 2.51}}, {"line": "O 1s", "atom": "O2", "which_is": "O in C2F3O2, bonded to C, and to Al of the surface", "atoms_like_it_with_itself": 1, "bond_lengths_ang": {"C": [1.28], "surface Al": [1.84]}, "height_over_the_clean_face's_outermost_heavy_atom_ang": 2.2, "binding_energy_eV": {"r²SCAN": 537.71, "HSE06": 537.68, "PBEsol": 537.72}, "shifts": [{"from": "the substrate's own line", "eV": {"r²SCAN": 2.38, "HSE06": 2.44, "PBEsol": 2.26}, "initial-state_part_in_r²SCAN_eV": 1.66, "final-state_part_in_r²SCAN_eV": 0.72}, {"from": "free CF3COOH's O bonded to C", "eV": {"r²SCAN": -1.75, "HSE06": -1.82, "PBEsol": -1.76}, "initial-state_part_in_r²SCAN_eV": -0.43, "final-state_part_in_r²SCAN_eV": -1.32}], "in_r²SCAN": {"bader_charge_without_and_with_the_hole_e": [-1.33, -0.75], "species'_gain_of_bader_electrons_with_the_hole": 0.17, "correction_for_the_hole's_images_already_included_eV": 2.46}}, {"line": "C 1s", "atom": "C3", "which_is": "C in C2F3O2, bonded to 2 O and C", "atoms_like_it_with_itself": 1, "bond_lengths_ang": {"O": [1.22, 1.28], "C": [1.56]}, "height_over_the_clean_face's_outermost_heavy_atom_ang": 2.4, "doubt": "Its energy was slow to settle, probably as electrons drifted into a level that the hole pulls down. So every functional's value may include some or all of that transfer, and a measured line may be split, or lie higher. ", "binding_energy_eV": {"r²SCAN": 294.29, "HSE06": 294.73, "PBEsol": 294.19}, "shifts": [{"from": "free CF3COOH's C bonded to 2 O and C", "eV": {"r²SCAN": -2.11, "HSE06": -1.92, "PBEsol": -2.05}, "initial-state_part_in_r²SCAN_eV": -0.38, "final-state_part_in_r²SCAN_eV": -1.73}], "in_r²SCAN": {"bader_charge_without_and_with_the_hole_e": [1.86, 0.61], "species'_gain_of_bader_electrons_with_the_hole": 0.38, "correction_for_the_hole's_images_already_included_eV": 2.35}}, {"line": "F 1s", "atom": "F4", "which_is": "F in C2F3O2, bonded to C", "atoms_like_it_with_itself": 2, "bond_lengths_ang": {"C": [1.31]}, "height_over_the_clean_face's_outermost_heavy_atom_ang": 2.6, "binding_energy_eV": {"r²SCAN": 694.01, "HSE06": 694.03, "PBEsol": 693.93}, "shifts": [{"from": "free CF3COOH's F bonded to C", "eV": {"r²SCAN": -0.57, "HSE06": -0.59, "PBEsol": -0.6}, "initial-state_part_in_r²SCAN_eV": 0.41, "final-state_part_in_r²SCAN_eV": -0.98}], "in_r²SCAN": {"bader_charge_without_and_with_the_hole_e": [-0.66, 0.07], "species'_gain_of_bader_electrons_with_the_hole": 0.09, "correction_for_the_hole's_images_already_included_eV": 2.58}}, {"line": "O 1s", "atom": "O5", "which_is": "O in C2F3O2, bonded to C", "atoms_like_it_with_itself": 1, "bond_lengths_ang": {"C": [1.22]}, "hydrogen_bonds": ["accepted from O, 1.66 Å from the H"], "height_over_the_clean_face's_outermost_heavy_atom_ang": 2.3, "doubt": "Its energy was slow to settle, probably as electrons drifted into a level that the hole pulls down. So every functional's value may include some or all of that transfer, and a measured line may be split, or lie higher. ", "binding_energy_eV": {"r²SCAN": 537.4, "HSE06": 537.39, "PBEsol": 537.41}, "shifts": [{"from": "the substrate's own line", "eV": {"r²SCAN": 2.06, "HSE06": 2.16, "PBEsol": 1.94}, "initial-state_part_in_r²SCAN_eV": 1.43, "final-state_part_in_r²SCAN_eV": 0.63}, {"from": "free CF3COOH's O bonded to C", "eV": {"r²SCAN": -2.06, "HSE06": -2.1, "PBEsol": -2.07}, "initial-state_part_in_r²SCAN_eV": -0.67, "final-state_part_in_r²SCAN_eV": -1.39}], "in_r²SCAN": {"bader_charge_without_and_with_the_hole_e": [-1.19, -0.68], "species'_gain_of_bader_electrons_with_the_hole": 0.2, "correction_for_the_hole's_images_already_included_eV": 2.48}}, {"line": "C 1s", "atom": "C6", "which_is": "C in C2F3O2, bonded to 3 F and C", "atoms_like_it_with_itself": 1, "bond_lengths_ang": {"F": [1.31, 1.32, 1.46], "C": [1.56]}, "height_over_the_clean_face's_outermost_heavy_atom_ang": 2.9, "rerun": "So r²SCAN and HSE06 were run again from r²SCAN's own ground state, which stops sooner, with less of that transfer, and those are the values here. Where a transfer is real, the first value may be the better one. PBEsol's correction for the images takes the new dipole too. At first r²SCAN gave 297.88 eV.", "doubt": "Its energy was slow to settle, probably as electrons drifted into a level that the hole pulls down. So every functional's value may include some or all of that transfer, and a measured line may be split, or lie higher. ", "binding_energy_eV": {"r²SCAN": 298.04, "HSE06": 298.37, "PBEsol": 297.76}, "shifts": [{"from": "free CF3COOH's C bonded to 3 F and C", "eV": {"r²SCAN": -1.09, "HSE06": -1.01, "PBEsol": -1.16}, "initial-state_part_in_r²SCAN_eV": 0.19, "final-state_part_in_r²SCAN_eV": -1.28}], "in_r²SCAN": {"bader_charge_without_and_with_the_hole_e": [1.77, 0.92], "species'_gain_of_bader_electrons_with_the_hole": 0.19, "correction_for_the_hole's_images_already_included_eV": 2.54}}, {"line": "Al 2p3/2", "atom": "Al7", "which_is": "surface Al bonded to 3 O, and to O of the species", "atoms_like_it_with_itself": 1, "bond_lengths_ang": {"O": [1.72, 1.74, 1.75], "species O": [1.84]}, "height_over_the_clean_face's_outermost_heavy_atom_ang": 0.4, "binding_energy_eV": {"r²SCAN": 78.52, "HSE06": 78.44, "PBEsol": 78.42}, "shifts": [{"from": "the substrate's own line", "eV": {"r²SCAN": -0.17, "HSE06": -0.13, "PBEsol": -0.06}, "initial-state_part_in_r²SCAN_eV": -0.62, "final-state_part_in_r²SCAN_eV": 0.45}], "in_r²SCAN": {"bader_charge_without_and_with_the_hole_e": [2.49, 2.98], "correction_for_the_hole's_images_already_included_eV": 2.25}}, {"line": "O 1s", "atom": "O8", "which_is": "surface O bonded to H and 3 Al", "atoms_like_it_with_itself": 1, "bond_lengths_ang": {"H": [0.99], "Al": [1.81, 1.87, 2.03]}, "hydrogen_bonds": ["donated to O, 1.66 Å from the H"], "height_over_the_clean_face's_outermost_heavy_atom_ang": -0.1, "binding_energy_eV": {"r²SCAN": 537.58, "HSE06": 537.5, "PBEsol": 537.59}, "shifts": [{"from": "the substrate's own line", "eV": {"r²SCAN": 2.24, "HSE06": 2.27, "PBEsol": 2.13}, "initial-state_part_in_r²SCAN_eV": 1.49, "final-state_part_in_r²SCAN_eV": 0.75}], "in_r²SCAN": {"bader_charge_without_and_with_the_hole_e": [-1.58, -0.95], "correction_for_the_hole's_images_already_included_eV": 2.19}}, {"line": "O 1s", "atom": "O9", "which_is": "surface O bonded to 5 Al", "atoms_like_it_with_itself": 2, "bond_lengths_ang": {"Al": [1.88, 1.97, 2.03, 2.07, 2.09]}, "height_over_the_clean_face's_outermost_heavy_atom_ang": -2.2, "binding_energy_eV": {"r²SCAN": 535.75, "HSE06": 535.65, "PBEsol": 535.87}, "shifts": [{"from": "the substrate's own line", "eV": {"r²SCAN": 0.42, "HSE06": 0.42, "PBEsol": 0.4}, "initial-state_part_in_r²SCAN_eV": 0.44, "final-state_part_in_r²SCAN_eV": -0.02}], "in_r²SCAN": {"bader_charge_without_and_with_the_hole_e": [-1.7, -0.99], "range_of_the_like_atoms'_initial-state_shifts_from_this_one_eV": [0.0, 0.1], "correction_for_the_hole's_images_already_included_eV": 2.05}}, {"line": "Al 2p3/2", "atom": "Al10", "which_is": "surface Al bonded to 3 O, and to F of the species", "atoms_like_it_with_itself": 1, "bond_lengths_ang": {"O": [1.7, 1.71, 1.72], "species F": [2.0]}, "height_over_the_clean_face's_outermost_heavy_atom_ang": 0.3, "binding_energy_eV": {"r²SCAN": 79.09, "HSE06": 79.06, "PBEsol": 78.96}, "shifts": [{"from": "the substrate's own line", "eV": {"r²SCAN": 0.4, "HSE06": 0.48, "PBEsol": 0.49}, "initial-state_part_in_r²SCAN_eV": -0.1, "final-state_part_in_r²SCAN_eV": 0.5}], "in_r²SCAN": {"bader_charge_without_and_with_the_hole_e": [2.48, 2.96], "correction_for_the_hole's_images_already_included_eV": 2.2}}], "agreement_of_the_functionals": {"shifts_whose_sign_they_agree_on": 11, "shifts_whose_sign_they_disagree_on": 0, "other_shifts_within_0.1_eV_of_zero_in_one_or_more": 1, "their_mean_span": "0.11 eV, or 8% of the shifts' mean size"}, "clean_face's_top_atoms'_binding_energies_in_r²SCAN_eV": ["Al bonded to 3 O, 0.0 Å deep: 79.04", "O bonded to 3 Al, 0.1 Å deep: 535.48", "Al bonded to 6 O, 1.0 Å deep: 78.19", "Al bonded to 6 O, 1.3 Å deep: 78.65"], "structure": {"about": "In Å, with z along the outward normal. The atoms with lines are numbered, and the rest of the species and the slab's nearest atoms follow.", "cell_ang": [[12.576, 0.0, 0.0], [-6.288, 10.891, 0.0], [0.0, 0.0, 21.0]], "atoms": ["F1 0.00 0.00 0.00", "O2 0.61 -3.45 -0.04", "C3 0.99 -2.25 0.18", "F4 -1.36 -1.67 0.44", "O5 2.10 -1.75 0.10", "C6 -0.14 -1.28 0.67", "Al7 0.76 -4.02 -1.78", "O8 3.14 -1.97 -2.32", "O9 5.60 0.01 -4.41", "Al10 -0.09 0.57 -1.92", "F 0.00 -0.97 1.95", "H 2.84 -1.91 -1.38", "O -1.37 -0.46 -2.38", "O 1.45 0.01 -2.39", "O -0.37 2.21 -2.31", "O -0.48 -5.08 -2.34", "O 2.30 -4.61 -2.32", "O 0.55 -2.41 -2.44", "Al 4.47 -0.89 -2.90", "Al 3.45 -3.59 -3.19", "Al 4.38 -0.94 -5.48", "Al 5.28 1.70 -3.44", "Al 1.61 -1.45 -3.57", "Al 7.13 -0.43 -3.14", "Al 7.11 -0.44 -5.76", "O 4.58 -2.44 -4.35", "O 7.38 -1.87 -4.48", "O 6.70 1.12 -2.34", "O 5.97 -1.53 -2.35", "O 4.11 0.71 -2.38", "O 8.18 0.54 -4.47", "O 2.94 -0.38 -4.43", "O 2.12 -3.04 -4.51", "O 5.78 -1.41 -6.66", "O 4.99 -3.96 -2.32"]}, "run_times": ["the ground state of a slab in VASP, in PBEsol and then r²SCAN and then HSE06, with its answer to a field (148 atoms): 1,636 s on 16 vCPUs (AMD EPYC).", "a core hole of a slab in VASP, in PBEsol and then r²SCAN and then HSE06, 10 runs (148 atoms): 979 to 2,511 s each on 16 vCPUs (AMD EPYC, Intel Xeon).", "a core hole of a slab in VASP, in r²SCAN and then HSE06 (148 atoms): 1,699 s on 16 vCPUs (AMD EPYC)."]}